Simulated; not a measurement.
{"formula": "Sc2Co3Si5", "space_group": "C2/c", "property": "relaxed structure and formation energy", "method": {"name": "r²SCAN", "program": "dft", "known_error": "On magnetic metals in our tests, it missed measured formation enthalpies by 0.08 eV per atom and volumes by 2% on average. Its competing phases and elements may have used any of our builds. Put on one zero, their energies agreed within 0.13 meV per atom in nine of ten, but about one magnetic run in fifty ended in another state."}, "notes": ["A learned potential took the relaxation's first steps, and DFT finished it. No distortion of lower symmetry was looked for, except any that an order of spins or orbitals brings, so the crystal may be unstable against one.", "The hull is built from a list of measured and predicted phases of these elements, in the same method. Most of those were relaxed by a learned potential and then loosely by DFT, which in a few left the potential's cell as it was.", "In our tests the cohesive energies of 22 transition metals missed by 0.4 eV per atom on average, and a compound carries its elements' errors in proportion.", "The states at the Fermi level are averaged over about 0.1 eV.", "A label such as Co1 counts that element's sites, in the structure's order.", "The formation energy is relative to hcp Sc (ferromagnetic in r²SCAN, unlike the real metal; the moments lower that metal by about 40 meV per Sc atom), ferromagnetic fcc Co (lower in r²SCAN than its usual form) and diamond Si.", "r²SCAN puts the magnetic metals Cr, Fe and Co too low in energy beside many of their compounds, so one that has been made can seem unstable, most of all where that element is among its competing phases. In our tests, the formation energies of CoSb, Co₂P, Zr₂Co, HfCo₂, FeGe, FeSi and Cr₃Si lay about 0.1 to 0.2 eV per atom above measured ones, but those of Pt's alloys with Cr or Fe (CrPt₃, FePt, FePt₃ and Fe₃Pt) lay about as far below.", "r²SCAN can give a metal moments that are too large, or that the real one lacks, and can choose the wrong order."], "caution": "Some of these results are doubtful; see the notes after them.", "structure": {"cell": {"a": 10.365, "b": 11.144, "c": 5.315, "beta": 118.02}, "sites": [["Sc", "8f", 0.2314, 0.1402, 0.2346], ["Co", "4e", 0, 0.5024, 0.25], ["Co", "8f", 0.0961, 0.1401, 0.6283], ["Si", "4e", 0, 0.0145, 0.25], ["Si", "4e", 0, 0.2729, 0.25], ["Si", "4e", 0, 0.7094, 0.25], ["Si", "8f", 0.1697, 0.4042, 0.1698]], "relaxed_in": "r²SCAN", "before_relaxation": {"source": "a calculated one from the Materials Project", "space_group": "Ibam", "cell": {"a": 9.41, "b": 10.898, "c": 5.393}, "sites": [["Sc", "8j", 0.2327, 0.3648, 0], ["Co", "4a", 0, 0, 0.25], ["Co", "8j", 0.1099, 0.6383, 0], ["Si", "4b", 0.5, 0, 0.25], ["Si", "8g", 0, 0.2252, 0.25], ["Si", "8j", 0.1623, 0.0992, 0]]}}, "values": {"formation_energy_eV_per_atom": -0.679, "energy_above_hull_meV_per_atom": 0, "cohesive_energy_eV_per_atom": 5.24, "band_gap_eV": 0.0, "states_at_fermi_level_per_eV_per_atom": 0.28, "unenhanced_sommerfeld_coefficient_mJ_per_K2_per_mol_of_atoms": 0.67, "density_g_per_cm3": 4.99, "volume_Å3_per_atom": 13.55, "magnetic_order": "antiferromagnetic", "kind_of_order_is_decided_in_this_method": false, "net_moment_μB_per_formula_unit": 0.0, "dimensions_of_bonding": 3, "is_polar": false, "nearest_neighbours_Å": {"Co–Si": 2.2, "Sc–Si": 2.78}, "neighbours": {"Sc": "10 Si at 2.78 to 3.09 Å, 7 Co at 2.85 to 3.36 Å and 2 Sc at 3.62 and 3.64 Å", "Co1": "6 Si at 2.28 to 2.56 Å, 2 Co at 2.66 Å and 4 Sc (2 at 3.15 and 2 at 3.26 Å)", "Co2": "5 Si at 2.20 to 2.31 Å, 1 Co at 2.84 Å and 4 Sc (1 at 2.85, 1 at 2.91 and 2 at 3.02 Å)", "Si1": "4 Co (2 at 2.23 and 2 at 2.26 Å), 3 Si (2 at 2.68 and 1 at 2.88 Å) and 4 Sc (2 at 2.81 and 2 at 3.09 Å)", "Si2": "3 Co (2 at 2.31 and 1 at 2.56 Å), 5 Si (2 at 2.47, 2 at 2.66 and 1 at 2.88 Å) and 4 Sc (2 at 2.85 and 2 at 3.00 Å)", "Si3": "3 Co (2 at 2.20 and 1 at 2.31 Å), 4 Si (2 at 2.45 and 2 at 2.66 Å) and 4 Sc (2 at 2.85 and 2 at 3.06 Å)", "Si4": "3 Co (1 at 2.20, 1 at 2.28 and 1 at 2.34 Å), 2 Si at 2.45 and 2.47 Å and 4 Sc at 2.78 to 3.00 Å"}, "lowest_mixture_of_other_formulas": [{"formula": "ScCoSi2", "space_group": "P6_3/mmc", "share_of_atoms": 0.8, "formation_energy_eV_per_atom": -0.726, "structure_is_from": "our own calculations"}, {"formula": "CoSi", "space_group": "P2_13", "share_of_atoms": 0.2, "formation_energy_eV_per_atom": -0.479, "structure_is_from": "the Materials Project"}], "energy_above_that_mixture_meV_per_atom": -3}, "notes_on_the_results": {"notes": ["The crystal's relaxation began in space group Ibam with 20 atoms in the primitive cell, and didn't keep that symmetry.", "Another structure of this formula, one from the Materials Project in space group Ibam, lies 14 meV per atom above the crystal.", "The relaxed crystal is itself among the listed phases, one from the Materials Project, and the Materials Project or the COD lists a sample in that entry's space group, which needn't be the relaxed crystal's.", "The magnetic order is undecided, since the lowest states are too close to rank with confidence.", "It has no gap, as the valence and conduction bands overlap, by at least 0.38 eV."]}, "run_times": {"relaxation_and_ground_state": ["The learned potential PET-OMat, first guess at the structure, which DFT may not use (20 atoms): 10 s on 4 vCPUs (Intel Xeon).", "r²SCAN single point, 9 runs: from 22 s (20 atoms, 45 k-points, spin-polarised) to 7.8 min (20 atoms, 192 k-points, spin-polarised, light settings) on 4 vCPUs, summing to 30 min.", "r²SCAN single point, 13 runs: from 8 s (20 atoms, 192 k-points, light settings) to 5.8 min (40 atoms, 180 k-points, spin-polarised) on 16 vCPUs, summing to 17 min.", "r²SCAN relaxation, 6 runs: from 10 s (20 atoms, 144 k-points, 6 steps) to 3.7 min (40 atoms, 72 k-points, spin-polarised, 13 steps) on 16 vCPUs, summing to 11 min.", "r²SCAN single point, 8 runs (spin-polarised, light settings): from 67 s to 6.8 min (both of those: 40 atoms, 96 k-points) on 16 vCPUs, summing to 23 min.", "r²SCAN single point, 2 runs (spin-polarised, light settings): 17 min (20 atoms, 200 k-points) and 24 min (40 atoms, 96 k-points) on 4 vCPUs (Intel Xeon).", "r²SCAN relaxation, 4 runs (80 atoms, spin-polarised): from 13 min (36 k-points, 4 steps) to 44 min (36 k-points, 8 steps) on 16 vCPUs (AMD EPYC), summing to 97 min.", "r²SCAN single point with band energies, 3 runs (40 atoms, 180 k-points, spin-polarised): from 1.8 min (bands at 35 k-points) to 2.7 min (bands at 10 k-points) on 16 vCPUs, summing to 6.7 min.", "Together these used 46 vCPU-hours."]}}